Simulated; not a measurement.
{"formula": "PtSi", "space_group": "Pnma", "property": "relaxed structure and ground state", "method": {"name": "LAK", "program": "VASP 6.6.1", "in_general": "The crystal is relaxed with density functional theory in VASP, a plane-wave PAW code, using LAK, a meta-GGA functional, with spin. DFT starts from a learned potential's guess (PET-MAD or PET-OMat) where that lies near the starting structure, and from the starting structure too where the guess goes far. A few collinear magnetic orders are tried wherever a moment survives, and the relaxation keeps the starting symmetry unless such an order lowers it. All this is at 0 K, for perfectly ordered crystals, without zero-point energy, spin–orbit coupling, a Hubbard U or long-range dispersion forces. VASP gives the energies, forces and stresses, and our own optimiser moves the atoms and the cell, with the stress corrected for the finite cutoff."}, "structure": {"cell": {"a": 5.702, "b": 3.606, "c": 6.008}, "sites": [["Pt", "4c", 0.014, 0.25, 0.196], ["Si", "4c", 0.3247, 0.25, 0.9214]], "relaxed_in": "LAK", "starting_structure": "a measured one from the Crystallography Open Database", "before_relaxation": {"space_group": "Pnma", "cell": {"a": 5.577, "b": 3.587, "c": 5.916}, "sites": [["Pt", "4c", 0.0044, 0.25, 0.1922], ["Si", "4c", 0.323, 0.25, 0.917]]}}, "values": {"volume_Å3_per_atom": 15.44, "density_g_per_cm3": 12.0, "formation_energy_eV_per_atom": -0.577, "band_gap_eV": 0.0, "magnetic_order": "none"}, "measured": ["Measured at an unlisted temperature: a = 5.577 Å, b = 3.587 Å and c = 5.916 Å (Graeber et al., Acta Crystallographica B 29, 1991, 1973; COD 2106969). The relaxed volume is 4.4% larger. In the measured cell, the relaxed fractional coordinates put every atom within 0.06 Å of its measured place."], "notes_on_the_results": {"notes": ["Relaxed PtSi: space group Pnma, 8 atoms in the primitive cell, 15.44 Å³ per atom, 12.00 g/cm³", "Neighbours: Pt has 6 Si at 2.42 to 2.74 Å and 4 Pt (2 at 2.92 and 2 at 2.97 Å). Si has 6 Pt at 2.42 to 2.74 Å and 2 Si at 2.85 Å.", "Formation energy: −0.577 eV per atom, from fcc Pt (space group Fm-3m, ferromagnetic in LAK, unlike the real metal) and Si (space group Fd-3m).", "Magnetism: no moments. No lower state came from starting with parallel spins.", "Band gap (LAK): none, so it is a metal. Its electrons could fill whole bands, but these overlap the next by at least 1.68 eV. The density of states at the Fermi level, averaged over about 0.1 eV, is 0.24 per eV per atom."]}, "run_times": {"this_calculation": ["VASP, LAK single point, 4 runs (8 atoms): from 1.7 min (180 k-points, light settings) to 3.8 min (180 k-points, spin-polarised, light settings) on 4 vCPUs (AMD EPYC), summing to 10 min.", "The learned potential PET-OMat, finite-difference Hessian to precondition DFT's relaxation, 2 runs (8 atoms): 8 to 9 s each on 4 vCPUs.", "VASP, LAK relaxation, 2 runs (8 atoms, 4 steps): 3.1 min (160 k-points) and 3.5 min (400 k-points) on 16 vCPUs (AMD EPYC).", "VASP, LAK single point with band energies (8 atoms, 350 k-points, bands at 190 k-points): 3.2 min on 16 vCPUs (AMD EPYC).", "Together these used 3.3 vCPU-hours."]}}